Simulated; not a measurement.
{"formula": "La2SnCl2", "space_group": "P-3m1", "property": "Mössbauer parameters", "of": {"nucleus": "119Sn"}, "method": {"name": "r²SCAN+rVV10", "program": "dft", "known_error": "In our tests its isomer shifts missed 27 measured ones by 0.12 mm/s on average, and its splittings were typically a quarter off, and too large for tin(II)."}, "notes": ["The parameters are for atoms at rest. Velocities are for the γ ray of 23.87 keV. The splitting has the sign of eQVzz, for the excited level's tabulated quadrupole moment Q of −132 mb (Stone, IAEA, INDC(NDS)-0833, 2021).", "The isomer shift is against CaSnO₃ or SnO₂, from the density at the nucleus by a straight line that is fitted to the measured shifts of 27 sites. How well it ranks similar crystals hasn't been tested.", "Spin–orbit coupling is left out, which can move the gradients at and beside Sn. In our tests it moved some heavy elements' by next to nothing, and Bi's in Bi₂Se₃ by over half."], "caution": "The crystal's structure or ground state is in some doubt; see the notes after the results.", "values": {"sites": {"Sn": {"isomer_shift_mm_per_s": 1.9, "quadrupole_splitting_mm_per_s": 0.11, "Vzz_1e21_V_per_m2": -1.37, "asymmetry": 0, "Vzz_axis": "along c"}}}, "structure": {"cell": {"a": 4.678, "c": 8.047}, "sites": [["La", "2d", "1/3", "2/3", 0.2236], ["Sn", "1a", 0, 0, 0], ["Cl", "2d", "1/3", "2/3", 0.6177]], "relaxed_in": "r²SCAN+rVV10", "starting_structure": "a calculated one from the Alexandria database"}, "ground_state": {"method": "r²SCAN+rVV10", "program": "dft", "energy_above_hull_meV_per_atom": 24, "magnetic_order": "none"}, "notes_on_the_results": {"notes": ["By Löwdin's projections, Sn's valence shell holds 1.41 s and 3.36 p electrons, of which the p orbital along the axis of Vzz holds 1.17 electrons, and the two across it 1.10 each on average. These counts move charge from anions to cations, so they compare only between sites with like neighbours, and to about 0.03 electron. In our tests an imbalance of under 0.2 electron followed the gradient poorly. In a few test crystals an s electron was worth about +3.6 mm/s of shift, and a p electron −0.4.", "The remaining notes are on the crystal's structure and ground state.", "At its size, the gap in r²SCAN+rVV10 is typically 20 to 40% too narrow, by our tests, and can be under half the real one."]}, "run_times": {"this_property": ["r²SCAN+rVV10 single point with electric field gradients (5 atoms, 288 k-points): 15 s on 4 vCPUs (Intel Xeon).", "r²SCAN+rVV10 single point (5 atoms, 288 k-points): 13 s on 4 vCPUs (Intel Xeon).", "Together these used 1.9 vCPU-minutes."]}}